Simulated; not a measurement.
{"formula": "Y7Fe4C9", "space_group": "C2/m", "property": "electric field gradients and quadrupole couplings", "method": {"name": "r²SCAN", "program": "dft", "known_error": "In our tests on 74 crystals, none a known magnet or with a U, 83 quadrupole couplings lay typically 10% from the measured ones, but small ones can be far off, and in four salts with nearly degenerate d orbitals Fe's Mössbauer splittings were mostly 1.6 to 3 times too large."}, "notes": ["The gradients are for atoms at rest. Vzz is the tensor's principal value of largest size. A site's number counts its element's sites in the structure's order.", "The gradients are those of the magnetic state, whose order, uneven filling of the orbitals or slight distortion can give a site a gradient or an asymmetry that the structure's symmetry forbids. Where it makes a site's atoms differ, the largest is given.", "The remaining notes are on the crystal's structure and ground state.", "r²SCAN puts the magnetic metals Cr, Fe and Co too low in energy beside many of their compounds, so one that has been made can seem unstable, most of all where that element is among its competing phases.", "r²SCAN can give a metal moments that are too large, or that the real one lacks, and can choose the wrong order."], "caution": "Some of these results are doubtful; see the notes after them.", "structure": {"cell": {"a": 11.254, "b": 5.044, "c": 11.212, "beta": 110.47}, "sites": [["Y", "2a", 0, 0, 0], ["Y", "4i", 0.1418, 0, 0.6267], ["Y", "4i", 0.1441, 0, 0.3156], ["Y", "4i", 0.3795, 0, 0.1569], ["Fe", "4i", 0.3606, 0, 0.8606], ["Fe", "4i", 0.4353, 0, 0.5683], ["C", "2b", 0, 0.5, 0], ["C", "4i", 0.0783, 0, 0.8221], ["C", "4i", 0.2042, 0, 0.8645], ["C", "4i", 0.3806, 0, 0.7077], ["C", "4i", 0.388, 0, 0.3863]], "relaxed_in": "r²SCAN", "starting_structure": "a guess, made by putting other elements into a known structure and scaling its cell"}, "values": {"sites": {"Y1": {"Vzz_1e21_V_per_m2": 14.8, "asymmetry": 0.18}, "Y2": {"Vzz_1e21_V_per_m2": -5.04, "asymmetry": 0.91}, "Y3": {"Vzz_1e21_V_per_m2": 10.6, "asymmetry": 0.23}, "Y4": {"Vzz_1e21_V_per_m2": 4.49, "asymmetry": 0.44}, "Fe1": {"Vzz_1e21_V_per_m2": -4.84, "asymmetry": 0.8}, "Fe2": {"Vzz_1e21_V_per_m2": -7.7, "asymmetry": 0.64}, "C1": {"Vzz_1e21_V_per_m2": -3.06, "asymmetry": 0.09, "Vzz_axis": "towards a neighbouring Fe"}, "C2": {"Vzz_1e21_V_per_m2": -2.67, "asymmetry": 0.29, "Vzz_axis": "towards a neighbouring C"}, "C3": {"Vzz_1e21_V_per_m2": -4.74, "asymmetry": 0.01, "Vzz_axis": "towards a neighbouring C"}, "C4": {"Vzz_1e21_V_per_m2": -2.43, "asymmetry": 0.02, "Vzz_axis": "towards a neighbouring Fe"}, "C5": {"Vzz_1e21_V_per_m2": -1.05, "asymmetry": 0.42, "Vzz_axis": "at 51° to its shortest bond (to Fe)"}}}, "ground_state": {"method": "r²SCAN", "program": "dft", "energy_above_hull_meV_per_atom": 15, "magnetic_order": "antiferromagnetic"}, "notes_on_the_results": {"notes": ["By Löwdin's projections, C1's p orbital along the axis of Vzz holds 1.22 electrons, and the two across it 1.11 each on average; C2's p orbital along the axis of Vzz holds 1.18 electrons, and the two across it 1.09 each on average; C3's p orbital along the axis of Vzz holds 1.20 electrons, and the two across it 1.02 each on average. These counts move charge from anions to cations, so they compare only between sites with like neighbours, and to about 0.03 electron. In our tests an imbalance of under 0.2 electron followed the gradient poorly.", "At Y1, Y2, Y3, Y4, Fe1 and Fe2, a coarser mesh of k-points may change the gradient by up to a quarter, or by 0.04 × 10²¹ V/m² where it is small.", "Where the asymmetry is near 1, Vzz's sign and axis say little."]}, "run_times": {"this_property": ["r²SCAN single point with electric field gradients, 2 runs (20 atoms, spin-polarised): 3.9 min (300 k-points) and 6.6 min (675 k-points) on 16 vCPUs.", "r²SCAN single point (20 atoms, 300 k-points, spin-polarised): 2.8 min on 16 vCPUs (AMD EPYC).", "Together these used 3.5 vCPU-hours."]}}